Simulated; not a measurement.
{"formula": "LiLa2RuO6", "space_group": "P2_1/c", "property": "electronic permittivity and Born charges", "method": {"name": "HSE06 perturbation theory, with the ions held, on the structure from r²SCAN, in its magnetic order and averaged over that order's domains", "program": "dft", "known_error": "In our tests of HSE06 on 15 magnetic insulators, beside four in which it gave no value or didn't finish, the electronic permittivity was typically 6% from the measured one, and no crystal's mean error was much over 10%, except in two compounds of Eu, whose values were 20 and 51% too high, but no tested crystal had a moment on a 4d or 5d metal."}, "notes": ["The indices and the reflectance, at normal incidence, hold well below the gap and above the vibrations, and the polarisability is by Clausius and Mossotti's relation. A single permittivity is a mean over directions, and the single index and the reflectance follow from the mean electronic permittivity. The principal indices are listed lowest first, and the birefringence is their spread.", "Tensors have x along a and y in the plane of a and b, and a Born tensor is that of the atom at its site's listed position, with a row for each direction of the field. An element's sites are numbered in the structure's order.", "The structure's stability wasn't tested in HSE06.", "The remaining notes are on the crystal's structure and ground state.", "r²SCAN can choose the wrong magnetic order, or give one to a crystal that really has none."], "caution": "Some of these results are doubtful; see the notes after them.", "structure": {"cell": {"a": 5.548, "b": 5.648, "c": 9.599, "beta": 125.25}, "sites": [["Li", "2a", 0, 0, 0], ["La", "4e", 0.2404, 0.047, 0.7489], ["Ru", "2d", 0.5, 0, 0.5], ["O", "4e", 0.1769, 0.1981, 0.4589], ["O", "4e", 0.2604, 0.7184, 0.4565], ["O", "4e", 0.338, 0.0195, 0.2582]], "relaxed_in": "r²SCAN", "starting_structure": "a measured one from the Crystallography Open Database"}, "values": {"electronic_permittivity": 5.06, "refractive_index": 2.25, "principal_refractive_indices": [2.228, 2.252, 2.267], "birefringence": 0.039, "reflectance_below_the_gap": 0.148, "electronic_polarisability_Å3_per_formula_unit": 16.9, "electronic_permittivity_tensor": [[5.1, 0, 0.07], [0, 5.07, 0], [0.07, 0, 5.01]], "born_charges_e": [{"site": "Li", "mean": 1.51, "tensor": [[1.49, 0.14, -0.19], [-0.13, 1.53, 0.03], [0.18, 0.05, 1.52]]}, {"site": "La", "mean": 4.23, "tensor": [[4.36, 0.32, 0.34], [0.27, 4.21, 0.12], [-0.23, 0.47, 4.11]]}, {"site": "Ru", "mean": 5.34, "tensor": [[5.44, -0.09, -0.35], [0.54, 5.22, -0.21], [0.53, 0.14, 5.34]]}, {"site": "O1", "mean": -2.52, "tensor": [[-3.14, 0.4, -0.33], [0.41, -2.23, 0.28], [-0.41, 0.12, -2.21]]}, {"site": "O2", "mean": -2.57, "tensor": [[-2.22, -0.49, -0.4], [-0.49, -3.29, -0.61], [-0.41, -0.52, -2.21]]}, {"site": "O3", "mean": -2.55, "tensor": [[-2.47, 0.21, 0.66], [0.22, -2.07, 0.27], [0.69, 0.3, -3.13]]}]}, "ground_state": {"method": "r²SCAN", "program": "dft", "energy_above_hull_meV_per_atom": 0, "magnetic_order": "antiferromagnetic"}, "notes_on_the_results": {"notes": ["Where the gap without exact exchange is narrow or closed, as it is here, HSE06's electronic permittivity can be far off.", "The remaining notes are on the crystal's structure and ground state.", "Without a U, the gap in r²SCAN of a compound with moments on an open d shell can be several times too narrow.", "The ground state leaves out spin–orbit coupling, which is strong on Ru, and can change or remove the moments, and with them the order and any gap."]}, "run_times": {"this_property": ["HSE06 single point (40 atoms, 16 k-points, spin-polarised): 62 s on 16 vCPUs (AMD EPYC).", "HSE06 DFPT permittivity and Born charges with their ground state (40 atoms, 16 k-points, further k-points of its own for the field's response, spin-polarised): 18 min on 32 vCPUs (AMD EPYC).", "Together these used 9.9 vCPU-hours."]}}